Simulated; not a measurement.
{"step": "ring-C6* → chain-C6*", "abbreviations": {"ring-C6": "a ring of bare carbon atoms, C6", "chain-C6": "a chain of bare carbon atoms, C6"}, "face": "θ-CuAl₂(001)", "about": "Part of a survey of atoms and small clusters of C, B, Si and P, some with N or O, which a precursor or co-reactant might leave in the thermal atomic layer deposition of CuAl2 on itself. The slab was cut from the crystal at rev-vdW-DF2's lattice (a = 6.044, c = 4.870 Å), and is 7.1 Å thick, with its lowest 55% of atoms held and Al outermost. In rev-vdW-DF2 it had the lowest surface energy of 29 endings of 9 low-index faces that aren't polar, each in its smallest cell, at chemical potentials midway between those of the film's equilibria with its two neighbouring solids. In rev-vdW-DF2's tests of this slab with Cl, CO and an adatom, a finer k-mesh than the energies' moved an energy of adsorption by up to 0.07 eV (5.8%), a wider cell (where the site was the same) by 0.02 eV (1.8%), and more held layers by 0.10 eV (8.0%), where the percentages are of those energies' mean size. The film is taken to be this form of the crystal, though it may grow in another, or be amorphous.", "method": "Plane-wave PAW DFT in our DFT code. rev-vdW-DF2 made the structures and vibrations, from starts that learned potentials proposed, and r²SCAN+rVV10, optB88-vdW and RPBE are single points on those structures. optB88-vdW is close kin to rev-vdW-DF2, so their agreement shows little, and RPBE has no dispersion, so it binds large fragments too weakly. A star marks what is adsorbed. Each fragment is alone in its cell on a clean face, where a film that grows is crowded and rough. Energies are electronic, with no zero-point energy unless they say so. The slab is Al64Cu24, with its lowest 48 atoms held, in a cell of 1.46 nm² by 22.5 Å, with a dipole correction. Its k-mesh is 3×3 for structures and 3×3 for energies, which are extrapolated from a Gaussian smearing of 0.2 eV. Each energy had a search for lower electronic states. rev-vdW-DF2's also tested for a magnet, and the other methods have spin only where it found one. Wavenumbers are with the slab held still, so by the reduced mass the stretch of a bond to one of its atoms is too low, by up to about half where that atom is much the lighter. Reactants and products are each at their lowest found, and apart, from runs that aren't among those timed here. Atoms count as bonded within 1.22 times the sum of their covalent radii plus 0.1 Å, and hollows of different stacking aren't told apart.", "search": "The learned potential PET-MAD began 18 scans and 40 guesses with the bonds half made, and refined the lowest, which it also tried at 24 other places. Another learned potential climbed from 32 copies of the lowest tops. DFT tried 3 of the lowest paths, and a lower one may exist. Moves between sites and conformers are taken to be faster than the step. One calculator jumped between all these structures, which is the likely cause of any warning on its trajectory's energy.", "known_errors": ["Against 15 barriers of small molecules on Ru, Rh, Ir and NiAl, derived from measurements (three are those of functionals that match molecular beams, one of them RPBE), the mean absolute error was 0.41 eV (46% of the mean size) in rev-vdW-DF2, 0.50 (55%) in r²SCAN+rVV10, 0.35 (39%) in optB88-vdW and 0.16 (18%) in RPBE. On average rev-vdW-DF2 put the 7 from the gas 0.56 eV (77%) too low, the 5 splittings on the surface 0.29 eV (31%) too low and the 3 recombinations 0.28 eV (22%) too high. In rev-vdW-DF2, 29 differences between them of over 0.2 eV (0.87 on average) were 58% off, and 86% had the right sign. So rev-vdW-DF2 missed our pass mark (0.2 eV and 25%, with differences under 50% off and 85% right in sign). RPBE met it. Trends between faces are barely tested. No measured case had a halogen, a precursor or a large ligand, or was on Mo or a silicide.", "No measured case had B, Si, P, a bare cluster or a C–C scission, and the error in an energy of formation grows with each atom.", "A random 162 steps were searched again on PET-MAD alone, about three times as hard and from another seed. In rev-vdW-DF2 its top was over 0.1 eV lower (about 14% of a typical barrier) in 24, and that much higher in 11. Only 10 of the lower ones were converged saddles that lead to the products, and those were at most 0.5 eV lower.", "As a test of the program alone, VASP made r²SCAN+rVV10 single points on the same structures for 1099 steps of smaller fragments without spin. Its barriers differed from our DFT code's by a mean 0.004 eV (0.6% of their mean size), and by at most 0.03."], "outcome": "The top is a saddle that was converged on DFT's forces, with a negative curvature along its mode. DFT relaxations from its two sides gave the structures before and after it. Those could stop at 0.05 eV/Å, so either may be a shelf and no true minimum.", "top_above_the_reactants_eV": {"rev-vdW-DF2": 1.25, "r²SCAN+rVV10": 1.27, "optB88-vdW": 1.21, "RPBE": 1.23, "range": "0.06 eV, 5% of their mean size (0.06 eV without RPBE)"}, "reaction_energy_eV": {"rev-vdW-DF2": -0.87, "r²SCAN+rVV10": -1.03, "optB88-vdW": -0.93, "RPBE": -1.22, "range": "0.35 eV, 35% of their mean size (0.16 eV without RPBE)", "signs": "agree"}, "rates": {"about": "By transition-state theory, at kT/h over the highest in free energy of the top and the two sides, with no tunnelling, diffusion or count of equivalent paths. Where two fragments meet, a constant is per site, and is to be multiplied by both coverages. The adsorbate's atoms vibrate harmonically on a rigid slab, with imaginary modes and those under 50 cm⁻¹ raised to that, which understates the entropy of what is loosely bound.", "°C": [200, 300, 400], "forward": {"rev-vdW-DF2_zero_point_change_to_the_top_eV": -0.1, "rev-vdW-DF2_prefactor_over_the_top_at_300_°C_per_s": "2.3e+13", "log10_rate_constant_per_s": {"rev-vdW-DF2": [1.0, 3.2, 4.8], "r²SCAN+rVV10": [0.8, 3.1, 4.7], "optB88-vdW": [1.5, 3.6, 5.2], "RPBE": [1.2, 3.4, 5.0], "range": [0.7, 0.5, 0.5], "range_without_RPBE": [0.7, 0.5, 0.5]}}, "backward": {"rev-vdW-DF2_zero_point_change_to_the_top_eV": -0.06, "rev-vdW-DF2_prefactor_over_the_top_at_300_°C_per_s": "1.2e+12", "log10_rate_constant_per_s": {"rev-vdW-DF2": [-9.9, -6.1, -3.4], "r²SCAN+rVV10": [-11.9, -7.7, -4.8], "optB88-vdW": [-10.1, -6.3, -3.6], "RPBE": [-13.4, -9.0, -5.8], "range": [3.5, 2.9, 2.4], "range_without_RPBE": [2.0, 1.6, 1.4]}}}, "in_rev-vdW-DF2": {"apart": {"ring-C6*": "C to 1 Al (×2); C to 1 Al and 1 Cu; C to 2 Al (×3)", "chain-C6*": "C to 3 Al (×2); C to 1 Al (×2)"}, "along_the_path": {"before": {"eV_against_the_top_on_the_structures_mesh": -1.26, "parting_C4–C5_Å": 1.47, "bonded": "C to 1 Al (×2); C to 1 Al and 1 Cu; C to 2 Al (×3)"}, "top": {"eV_against_the_top_on_the_structures_mesh": 0.0, "parting_C4–C5_Å": 2.52, "bonded": "C to 1 Al; C to 1 Al and 1 Cu; C to 2 Al (×4)"}, "after": {"eV_against_the_top_on_the_structures_mesh": -1.31, "parting_C4–C5_Å": 3.5, "bonded": "C to 1 Al (×3); C to 1 Al and 1 Cu; C to 3 Al (×2)"}}, "at_the_top": {"bonds_to_the_slab_Å": {"C1–Al(s)": [1.96], "C2–Al(s)": [2.1], "C2–Cu(s)": [2.19], "C3–Al(s)": [1.99, 2.45], "C4–Al(s)": [2.02, 2.09], "C5–Al(s)": [2.01, 2.02], "C6–Al(s)": [2.09, 2.27]}, "own_bonds_Å": {"C1–C2": 1.45, "C2–C3": 1.48, "C3–C4": 1.37, "C1–C6": 1.45, "C5–C6": 1.37}, "bader_charge_e": "not given, as its basins were doubtful", "work_function_eV": {"clean": 4.06, "with_it": 4.37}, "d_band_centre_of_the_bonded_atoms_when_clean_eV": -3.8, "largest_move_of_a_slab_atom_Å": 0.67, "wavenumbers_cm-1": "174i 182 242 275 327 358 400 405 449 496 533 561 755 851 967 1078 1269 1284", "structure_Å": "C1 0.00 0.00 1.16; C2 1.24 0.74 1.13; C3 1.26 2.21 1.27; C4 0.27 3.16 1.33; C5 -1.85 1.80 1.44; C6 -1.34 0.54 1.32; Al(s) 0.16 -1.73 0.26; Cu(s) 1.23 0.82 -1.07; Al(s) 3.01 -0.16 0.43; Al(s) 2.52 3.06 -0.02; Al(s) -0.71 2.11 -0.19; Al(s) -0.03 4.87 0.31; Al(s) -3.40 2.68 0.48; Al(s) -2.83 -0.40 0.20"}}, "doubts": ["Some of these results are doubtful; see the notes after them."], "notes_on_the_results": {"doubts": ["ring-C6* moves an atom of the slab by 0.91 Å, so it doesn't simply lie on the face as that was cut."]}, "run_times": ["a search for a fragment's poses with the learned potential PET-MAD (94 atoms): 754 s on 16 vCPUs (Intel Xeon).", "a search for a step's saddles with the learned potential PET-MAD (94 atoms): 806 s on 16 vCPUs (Intel Xeon).", "rev-vdW-DF2 search for a saddle and its ends in our DFT code, with the learned potential PET-MAD choosing the steps, 2 runs (94 atoms): 1,272 to 1,816 s each on 16 vCPUs (Intel Xeon).", "rev-vdW-DF2 relaxation of a slab in our DFT code (88 atoms): 45 s on 16 vCPUs (AMD EPYC).", "rev-vdW-DF2 single point on a slab in our DFT code, with a search for lower electronic states, 3 runs (88 to 94 atoms): 23 to 521 s each on 16 vCPUs (AMD EPYC, Intel Xeon).", "r²SCAN+rVV10 single point on a slab in our DFT code, with a search for lower electronic states, 2 runs (88 to 94 atoms): 96 to 143 s each on 16 vCPUs (AMD EPYC).", "optB88-vdW single point on a slab in our DFT code, with a search for lower electronic states, 2 runs (88 to 94 atoms): 29 to 73 s each on 16 vCPUs (AMD EPYC, Intel Xeon).", "RPBE single point on a slab in our DFT code, with a search for lower electronic states, 2 runs (88 to 94 atoms): 28 to 41 s each on 16 vCPUs (AMD EPYC).", "searches for saddles and their ends with a learned potential, and not DFT (94 atoms): 25 s on one shared H100.", "rev-vdW-DF2 force constants of an adsorbate by finite differences in our DFT code (94 atoms): 949 s on 16 vCPUs (AMD EPYC)."]}